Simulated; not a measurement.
{"formula": "CsBe2(BO3)F2", "space_group": "R32", "property": "Pockels effect", "method": {"name": "r²SCAN perturbation theory for χ⁽²⁾, the Raman tensors, the Born charges and the vibrations at Γ, in a clamped cell at 0 K and at low optical frequency", "program": "The DFT code, with our own scripts for combining those by Veithen, Gonze and Ghosez's formula", "known_error": "In our tests on ten bulk crystals with gaps over 1.5 eV in r²SCAN, a main entry was typically 16% from the measured one and 0.6 to 1.3 times it, but three or four times off against films of AlN and GaN, and other entries were rougher."}, "notes": ["r is in Voigt's notation, with x along a and z along c. Symmetry gives the entries that aren't listed, and all change sign in the inverted crystal.", "Each largest value is over all polarisations of the light and directions of the field. The field's sense, which isn't given, is the one that makes r positive, and its parts' signs follow that.", "A field E changes the refractive index n by −n³rE/2.", "A direction in square brackets is a lattice vector's.", "The remaining notes are on the crystal's structure and ground state.", "The gap in r²SCAN is typically 20 to 30% too narrow, by our tests."], "values": {"largest_r_pm_per_V": 0.43, "largest_n3r_pm_per_V": 1.48, "largest_n3r_over_the_permittivity_along_the_field_pm_per_V": 0.3, "of_the_largest_r": {"light_polarised": "at θ = 82° from z and φ = −30° from x", "field": "along [110]", "electrons_part_pm_per_V": 0.37, "ions_part_pm_per_V": 0.05, "clamped_permittivity_along_the_field": 4.98, "vibrations_that_give_most": [{"frequency_cm-1": 354, "part_pm_per_V": 0.07, "kinetic_energy": "71% on O and 23% on F"}, {"frequency_cm-1": 738, "part_pm_per_V": 0.04, "kinetic_energy": "82% on Be and 17% on O"}, {"frequency_cm-1": 214, "part_pm_per_V": -0.04, "kinetic_energy": "91% on F"}]}, "r_pm_per_V": {"r11": -0.42, "r41": 0.06}, "electrons_parts_pm_per_V": {"r11": -0.38, "r41": 0.0}, "ions_parts_pm_per_V": {"r11": -0.04, "r41": 0.06}, "refractive_indices_for_light_polarised": {"across c": 1.515, "along c": 1.457}}, "structure": {"cell": {"a": 4.459, "c": 21.36}, "sites": [["Cs", "3a", 0, 0, 0], ["Be", "6c", 0, 0, 0.1925], ["B", "3b", 0, 0, 0.5], ["O", "9e", 0.3079, 0, 0.5], ["F", "6c", 0, 0, 0.2642]], "relaxed_in": "r²SCAN", "starting_structure": "a measured one from the Crystallography Open Database"}, "ground_state": {"method": "r²SCAN", "program": "dft", "energy_above_hull_meV_per_atom": 0, "magnetic_order": "none"}, "notes_on_the_results": {"notes": ["The electrons' response keeps r²SCAN's own gap, which is about 6.7 eV on its k-mesh, though a mesh can miss the band edges. The cell is clamped, as above its acoustic resonances, so the part that a piezoelectric strain adds is left out.", "The product n³r is largest for about the same light and field as r.", "The ratio of n³r to the clamped permittivity along the field is largest for about the same light and field as r."]}, "run_times": {"this_property": ["r²SCAN DFPT Raman tensors and χ⁽²⁾ with their ground state (9 atoms, 4×4×4 k-mesh, further k-points of its own for the field's response): 16 s on 16 vCPUs (AMD EPYC).", "r²SCAN DFPT Γ-point phonons, permittivity and Born charges with their ground state (9 atoms, 108 k-points, further k-points of its own for the field's response): 13 s on 16 vCPUs (AMD EPYC).", "Together these used 7.7 vCPU-minutes."]}}